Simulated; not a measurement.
{"formula": "PaNS", "space_group": "P4/nmm", "property": "refractive index and optical absorption", "method": {"name": "r²SCAN with spin–orbit coupling, by independent particles, with the shift that would give HSE06's gap without the coupling, and without excitons, local fields or phonons", "program": "dft"}, "notes": ["Optical spectrum by independent particles, in the DFT code with r²SCAN and spin–orbit coupling, on the structure that r²SCAN relaxed, without excitons, local fields or phonons. Each transition is smeared by 0.1 eV, which limits how well an onset is placed.", "The remaining notes are on the crystal's structure and ground state.", "Few compounds of Pa have been made, so a missing competing phase is likelier than usual.", "The ground state's two gaps alone don't show whether spin–orbit coupling has inverted the bands.", "With spin–orbit coupling a gap in r²SCAN is usually too narrow, unless the bands are inverted, so it needn't be nearer the real one than the gap without."], "caution": "Some of these results are doubtful; see the notes after them.", "values": {"refractive_index_at_589_nm": null, "onset_of_direct_absorption_at_1_per_μm_eV": null}, "structure": {"origin_choice": 2, "cell": {"a": 3.839, "c": 6.673}, "sites": [["Pa", "2c", 0.25, 0.25, 0.1854], ["N", "2a", 0.75, 0.25, 0], ["S", "2c", 0.25, 0.25, 0.6317]], "relaxed_in": "r²SCAN", "starting_structure": "a calculated one from the Open Quantum Materials Database"}, "ground_state": {"method": "r²SCAN", "program": "dft", "energy_above_hull_meV_per_atom": 0, "magnetic_order": "none"}, "notes_on_the_results": {"notes": ["Since the unshifted direct gap with the coupling is so narrow, none of the figures in these notes is given as a value.", "Every transition is moved up by 0.41 eV, which without the coupling would make the least direct gap 0.65 eV, as in HSE06. The coupling narrows r²SCAN's least direct gap by 0.12 eV, to 0.12 eV, which the shift makes 0.53 eV. It narrows r²SCAN's band gap by 0.12 eV, and the same change turns the 0.65 eV in HSE06 into 0.53 eV.", "Averaged over polarisations, absorption reaches 1 per μm (10⁴ cm⁻¹) at 1.07 eV, which is 0.54 eV above the band gap of 0.53 eV, and 10 per μm at 1.71 eV. At 589 nm (2.10 eV) it is 17 per μm. Direct absorption that is under 1 per μm, but can still matter in a thick piece, begins at the least direct gap of 0.53 eV.", "Some polarisation reaches 1 per μm at 1.04 eV, and at 1.32 eV all of them do, a spread of 0.28 eV. By axis, it is first reached at 1.04 eV across c and 1.32 eV along c.", "Up to 8 eV, the mean ε₂, smoothed by 0.1 eV, has a peak of 13 at 3.5 eV.", "With the ions held, the mean permittivity is 12.41 in the static limit, for a long-wave index of 3.52 and a birefringence of 0.235. At 589 nm the mean refractive index is 3.90 (3.90 across c and 3.91 along c), with a birefringence of 0.010. That photon's energy lies above the direct gap, so the index there is the real part of a complex one, and can change fast with the wavelength. The mean index doesn't rise from 656 nm to 486, where it is 3.97 and 3.83, so it has no Abbe number.", "Sunlight (AM1.5G) offers 65.8 mA/cm² above the band gap of 0.53 eV, of which a film 500 nm thick on a mirror, with no reflection at its front, absorbs 48.2. With only the radiative loss of a perfect absorber with that gap, the film's efficiency would be 11.5%.", "Without the coupling, by the same functional and shift, absorption would reach 1 per μm at 1.31 eV, which is 0.66 eV above its band gap of 0.65 eV; the spread between polarisations would be 0.27 eV; at 589 nm the absorption would be 22 per μm and the index 4.06; the film's efficiency would be 12.7%.", "The shift exceeds the unshifted direct gap with the coupling, so the strength of the absorption near the edge is uncertain. With the coupling the unshifted direct gap is under 0.15 eV. In this sum one k-point at so narrow a gap stands for its whole cell of the mesh, or is missed, so the absorption near the edge and the permittivity can be out several times over. r²SCAN misplaces the f levels of Pa, so the transitions from or to them are unreliable.", "The remaining notes are on the crystal's structure and ground state.", "In r²SCAN, a gap as narrow as this crystal's is often half the real one, or less."], "on_the_method": {"known_error": "Our tests don't cover a spectrum that fails its checks."}}, "run_times": {"this_property": ["r²SCAN single point (6 atoms, 100 k-points): 4 s on 4 vCPUs (AMD EPYC).", "HSE06 single point with band energies, 2 runs (6 atoms, 144 k-points): 26 s (bands at 1 k-point) and 53 s (bands at 3 k-points) on 16 vCPUs (Intel Xeon).", "HSE06 single point (6 atoms, 144 k-points): 18 s on 16 vCPUs (Intel Xeon).", "r²SCAN+SOC single point with band energies (6 atoms, 150 k-points, with a search for the band edges over many further k-points): 5 s on 16 vCPUs (Intel Xeon).", "r²SCAN+SOC ground state and band symmetries (6 atoms, 256 k-points): 18 s on 16 vCPUs (Intel Xeon).", "r²SCAN+SOC single point with independent-particle optics (6 atoms, 405 k-points, 50,625-point k-mesh for the optics, 90 empty bands): 25 min on 32 vCPUs (Intel Xeon).", "r²SCAN single point with independent-particle optics (6 atoms, 405 k-points, 50,625-point k-mesh for the optics, 69 bands): 1.9 min on 16 vCPUs (Intel Xeon).", "r²SCAN single point with independent-particle optics (6 atoms, 384 k-points, 192-point k-mesh for the optics, 69 bands, k·p interpolation between the k-points): 27 s on 4 vCPUs (AMD EPYC).", "Together these used 15 vCPU-hours."]}}